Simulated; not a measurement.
{"subject": "SnO₂ with Si on 3.12% of the Sn sites (8.6×10²⁰ cm⁻³)", "series": ["Dopants on 3.12% of the Sn sites of SnO₂ (8.6×10²⁰ cm⁻³)", "Si on Sn in SnO₂"], "host": {"name": "SnO₂", "space_group": "P4_2/mnm", "conventional_vectors_ang": {"a": [4.759, 0.0, 0.0], "b": [0.0, 4.759, 0.0], "c": [0.0, 0.0, 3.201]}, "about": "Its lattice was relaxed beforehand in our DFT code, with r²SCAN.", "conduction_edge_at": "Γ", "valence_edge_at": "Γ"}, "cell": {"about": "One neutral dopant in a periodic cell with the undoped lattice, so the dopants form an ordered array, all of them substitutional, with no pairs, clusters or compensating defects. It doesn't show whether so much can be dissolved, or how much of it would be active in a real sample. In particular, one neutral dopant can't form a negative DX centre by taking another's electron.", "formula": "Sn31O64Si", "nearest_dopants_apart_ang": 11.5, "vectors_ang": [[9.519, 0.0, 6.402], [0.0, 9.519, 6.402], [-9.519, 0.0, 6.402]]}, "structure": {"method": "r²SCAN in VASP 6.6.1 (our patched build), on a k-mesh of 3×3×3, through Γ, with our own optimiser. PBEsol first relaxed 6 starts with no symmetry in a cell of 72 atoms: the dopant on its site, with its neighbours moved out or in, with a bond broken in either of two ways, and shaken. r²SCAN then relaxed the lowest few there, each with the symmetry that it nearly had, and the best once more with no symmetry and a bond stretched. The lowest, and up to three others that might be lower at this concentration, were then relaxed in this cell. A form with less symmetry is taken only if it's lower by about 0.03 eV. In r²SCAN, a dopant whose valence differs from the replaced atom's began with a moment, and unless one is given lost it, or was lower without it. A hybrid's own relaxation, which wasn't run, might trap a carrier that this leaves free.", "site": "Sn site, beside 6 O", "point_group": "mmm", "keeps_the_site's_symmetry": true, "dopant's_move_ang": 0.0, "bonds_ang": ["O 1.842", "O 1.842", "O 1.842", "O 1.842", "O 1.889", "O 1.889"], "the_replaced_atom's_bonds_ang": ["O 2.058", "O 2.058", "O 2.067", "O 2.067", "O 2.067", "O 2.067"], "atoms_near_the_dopant_ang": ["Si 0.000 0.000 0.000", "O 0.858 -0.858 -1.387", "O 0.858 -0.858 1.387", "O -0.858 0.858 -1.387", "O -0.858 0.858 1.387", "O 1.336 1.336 0.000", "O -1.336 -1.336 0.000", "Sn 0.000 0.000 3.113", "Sn 0.000 0.000 -3.113", "O 1.474 -3.341 0.000", "O 3.341 -1.474 0.000", "O -3.341 1.474 0.000", "O -1.474 3.341 0.000", "Sn 2.332 2.332 1.575", "Sn -2.332 -2.332 1.575", "Sn 2.332 2.332 -1.575", "Sn -2.332 -2.332 -1.575", "Sn 2.348 -2.347 -1.573", "Sn 2.348 -2.347 1.573", "Sn -2.347 2.348 -1.573", "Sn -2.347 2.348 1.573", "O 1.441 1.441 3.188", "O -1.441 -1.441 3.188", "O 1.441 1.441 -3.188", "O -1.441 -1.441 -3.188"]}, "lattice_strain": {"method": "r²SCAN in VASP 6.6.1 (our patched build): the doped cell's stress, less the undoped cell's and corrected for the plane waves' cutoff and the forces left on its atoms, over the host's stiffness. This is the strain that would free the cell, to first order, averaged over the dopant's orientations. It includes the free carriers' own effect. The bands below are at the undoped lattice, and the gap's further change is the undoped host's under this strain, in r²SCAN.", "known_error": "Against measured lattices, for 17 dopants in Si, Ge, diamond, GaAs, GaSb and two oxides, the median error in the strain over the dopants' density was 0.25 Å³, or 9%, with every sign right, which passed our check. In those oxides, Nb's in SrTiO₃ was 1% too large, and Sn's in In₂O₃ 37% too small. It has no layered host.", "mean_linear_strain_percent": -0.397, "by_axis_percent": {"across c": -0.347, "along c": -0.498}, "linear_strain_over_the_dopants'_density_ang3": -4.61, "gap's_further_change_eV": 0.142}, "bands": {"method": "Each method is a self-consistent run in VASP 6.6.1 (our patched build) on the structure above, with a Gaussian smearing of 0.08 eV and no spin–orbit coupling. Our own script unfolds its orbitals by projecting them on the host's Bloch states. A doped cell's band edge is where most of the weight of the host's edge state has gone, so the dopant's own states may lie in the gap beyond it. Where the dopant splits degenerate states, an edge or valley is the mean of those that fold onto one k-point of the cell. Changes are from the same cell with no dopant, and an edge's own shift is against the mean potential at the cores of the host's atoms beyond the dopant's neighbours. A share on an atom is that of the weight within all the atoms' spheres. Carriers count as free where over half of their orbital (or 35%, if that gives a whole number of them) lies on the host's few states nearest the edge, or nearly all on its nearest dozen, and the edge itself holds some. Two filled orbitals that share one such state evenly count as one. The plane waves reach 430 eV, with the PAW files O_GW, Si_GW and Sn_d. The array folds host states near the conduction edge onto each other, and the dopant's self-consistent potential mixes them. The scattering potential is the root-mean-square matrix element between those that first become nearly level, about 1.28 eV from the edge and 0.66 Å⁻¹ apart, times the cell's volume. Where a second band is nearly level at the same wavevector, the mean includes the element with it too, which may be zero by symmetry. In the Born approximation the rate of scattering between them goes as its square. It isn't a mobility, and says nothing of scattering between other states. It's left out where the dopant mixes them strongly with further levels.", "known_error": "For 11 isovalent dopants in tetrahedral hosts and In₂O₃, HSE06's change of gap, with the lattice free, always had the measured sign, and a median error of 0.02 eV, or 18% (15 to 34% in the meta-GGAs). It missed our check on the differences between one host's dopants. In our tests on F in ZnO and Al in Si, a cutoff of 620 eV with finer grids moved the meta-GGAs' change of gap, Fermi level and mass by at most 1%. For Al in 54 atoms of Si, a finer k-mesh moved HSE06's by 3%, 1% and under 1%. The array's shape matters. For 147 dopants in two shapes of cell, scaled to one concentration, r²SCAN's change of gap differed by a median of 0.012 eV (28% of it), and for one in ten by over 0.04 eV, or more than its own size.", "HSE06, a screened hybrid": {"k_mesh": "2×2×2, shifted off Γ", "spin": "It was run without spin.", "outcome": "It gives no free carriers.", "undoped_gap_eV": 2.827, "gap_change_eV": -0.165, "conduction_edge": {"shift_eV": -0.036, "weight_kept_percent": 100, "on_the_dopant_percent": 1.0}, "valence_edge": {"shift_eV": 0.128, "weight_kept_percent": 80, "on_the_dopant_percent": 0.0, "split_between": [{"shift_eV": -0.181, "weight_percent": 17}, {"shift_eV": 0.128, "weight_percent": 80}]}, "gap_between_the_cell's_filled_and_empty_bands_at_the_k_points_run_eV": 2.662, "conduction_band_at_the_level_that_one_electron_for_each_dopant_would_reach": {"slope_over_the_undoped_band's": 1.0, "with_only_the_seven_nearest_put_down_to_the_array": 1.0, "with_the_array's_own_slowing": 0.99, "weight_kept_percent": 99, "on_the_dopant_percent": 0.7, "mostly_in_its_shell": "s", "on_the_replaced_atom_when_undoped_percent": 1.8}, "scattering_potential_for_electrons_eV_ang3": 27.0}, "r²SCAN, a meta-GGA": {"k_mesh": "3×3×3, through Γ", "spin": "It was run without spin.", "outcome": "It gives no free carriers.", "undoped_gap_eV": 1.787, "gap_change_eV": -0.157, "conduction_edge": {"shift_eV": -0.036, "weight_kept_percent": 100, "on_the_dopant_percent": 1.0}, "valence_edge": {"shift_eV": 0.121, "weight_kept_percent": 82, "on_the_dopant_percent": 0.0, "split_between": [{"shift_eV": -0.192, "weight_percent": 16}, {"shift_eV": 0.121, "weight_percent": 82}]}, "gap_between_the_cell's_filled_and_empty_bands_at_the_k_points_run_eV": 1.629, "conduction_band_at_the_level_that_one_electron_for_each_dopant_would_reach": {"slope_over_the_undoped_band's": 1.0, "with_only_the_seven_nearest_put_down_to_the_array": 1.0, "with_the_array's_own_slowing": 0.99, "weight_kept_percent": 99, "on_the_dopant_percent": 0.7, "mostly_in_its_shell": "s", "on_the_replaced_atom_when_undoped_percent": 1.7}, "scattering_potential_for_electrons_eV_ang3": 23.0}, "TASK, a meta-GGA made for band gaps": {"k_mesh": "3×3×3, through Γ", "spin": "It was run without spin.", "outcome": "It gives no free carriers.", "undoped_gap_eV": 2.652, "gap_change_eV": -0.17, "conduction_edge": {"shift_eV": -0.034, "weight_kept_percent": 100, "on_the_dopant_percent": 0.9}, "valence_edge": {"shift_eV": 0.135, "weight_kept_percent": 80, "on_the_dopant_percent": 0.0, "split_between": [{"shift_eV": -0.185, "weight_percent": 18}, {"shift_eV": 0.135, "weight_percent": 80}]}, "gap_between_the_cell's_filled_and_empty_bands_at_the_k_points_run_eV": 2.483, "conduction_band_at_the_level_that_one_electron_for_each_dopant_would_reach": {"slope_over_the_undoped_band's": 0.99, "with_only_the_seven_nearest_put_down_to_the_array": 0.99, "with_the_array's_own_slowing": 0.99, "weight_kept_percent": 98, "on_the_dopant_percent": 0.6, "mostly_in_its_shell": "s", "on_the_replaced_atom_when_undoped_percent": 1.7}, "scattering_potential_for_electrons_eV_ang3": 31.0}, "LAK, a meta-GGA made for gaps and bonding": {"k_mesh": "3×3×3, through Γ", "spin": "It was run without spin.", "outcome": "It gives no free carriers.", "undoped_gap_eV": 2.192, "gap_change_eV": -0.174, "conduction_edge": {"shift_eV": -0.046, "weight_kept_percent": 100, "on_the_dopant_percent": 1.1}, "valence_edge": {"shift_eV": 0.129, "weight_kept_percent": 80, "on_the_dopant_percent": 0.0, "split_between": [{"shift_eV": -0.185, "weight_percent": 17}, {"shift_eV": 0.129, "weight_percent": 80}]}, "gap_between_the_cell's_filled_and_empty_bands_at_the_k_points_run_eV": 2.018, "conduction_band_at_the_level_that_one_electron_for_each_dopant_would_reach": {"slope_over_the_undoped_band's": 1.0, "with_only_the_seven_nearest_put_down_to_the_array": 1.0, "with_the_array's_own_slowing": 0.99, "weight_kept_percent": 99, "on_the_dopant_percent": 0.7, "mostly_in_its_shell": "s", "on_the_replaced_atom_when_undoped_percent": 1.8}, "scattering_potential_for_electrons_eV_ang3": 21.0}, "agreement": "The methods agree on the number of free carriers. At the undoped lattice the gap narrows in HSE06, r²SCAN, TASK and LAK."}, "run_times": ["PBEsol relaxation of a doped cell in VASP, 6 runs (72 atoms): 338 to 903 s each on 8 vCPUs (AMD EPYC, Intel Xeon).", "r²SCAN relaxation of a doped cell in VASP, 5 runs (72 to 96 atoms): 800 to 2,553 s each on 32 vCPUs (AMD EPYC, Intel Xeon).", "r²SCAN bands of the doped cell in VASP (96 atoms): 766 s on 32 vCPUs (AMD EPYC).", "r²SCAN bands of the undoped cell in VASP (96 atoms): 685 s on 32 vCPUs (AMD EPYC).", "TASK bands of the doped cell in VASP (96 atoms): 696 s on 32 vCPUs (AMD EPYC).", "TASK bands of the undoped cell in VASP (96 atoms): 937 s on 32 vCPUs (AMD EPYC).", "LAK bands of the doped cell in VASP (96 atoms): 839 s on 32 vCPUs (AMD EPYC).", "LAK bands of the undoped cell in VASP (96 atoms): 694 s on 32 vCPUs (AMD EPYC).", "HSE06 bands of the doped cell in VASP (96 atoms): 19,611 s on 32 vCPUs (AMD EPYC).", "HSE06 bands of the undoped cell in VASP (96 atoms): 11,004 s on 32 vCPUs (AMD EPYC).", "r²SCAN stress of the doped cell in VASP (96 atoms): 1,786 s on 32 vCPUs (AMD EPYC).", "r²SCAN stress of the undoped cell in VASP (96 atoms): 1,261 s on 32 vCPUs (AMD EPYC)."]}